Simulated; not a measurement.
{"formula": "BaY2Zn6", "space_group": "P6/mmm", "property": "electric field gradients and quadrupole couplings", "method": {"name": "r²SCAN", "program": "dft", "known_error": "In our tests on 74 crystals, 83 quadrupole couplings of various elements lay typically 10% from the measured ones, and within 25% four times in five, though small ones can be far off."}, "notes": ["The gradients are for atoms at rest. Vzz is the tensor's principal value of largest size. A coupling is the size of eQVzz/h, for the isotope's tabulated quadrupole moment Q (Stone, IAEA, INDC(NDS)-0833, 2021)."], "caution": "Some of these results are doubtful; see the notes after them.", "values": {"sites": {"Ba": {"Vzz_1e21_V_per_m2": 12.8, "asymmetry": 0.0, "isotope": "137Ba", "quadrupole_coupling_size_MHz": 73.0, "highest_NQR_line_MHz": 36.5}, "Y": {"Vzz_1e21_V_per_m2": -2.53, "asymmetry": 0.0}, "Zn": {"Vzz_1e21_V_per_m2": 7.16, "asymmetry": 0.38, "Vzz_axis": "along c", "isotope": "67Zn", "quadrupole_coupling_size_MHz": 21.1, "highest_NQR_line_MHz": 6.17}}}, "structure": {"cell": {"a": 7.895, "c": 3.651}, "sites": [["Ba", "1a", 0, 0, 0], ["Y", "2c", "1/3", "2/3", 0], ["Zn", "6k", 0.3443, 0, 0.5]], "relaxed_in": "r²SCAN", "starting_structure": "a guess, made by putting other elements into a known structure and scaling its cell"}, "ground_state": {"method": "r²SCAN", "program": "dft", "energy_above_hull_meV_per_atom": 104, "magnetic_order": "none"}, "notes_on_the_results": {"notes": ["At Ba and Y, a coarser mesh of k-points may change the gradient by up to a quarter, or by 0.04 × 10²¹ V/m² where it is small."]}, "run_times": {"this_property": ["r²SCAN single point with electric field gradients (9 atoms, 2,662 k-points): 15 s on 16 vCPUs (AMD EPYC).", "r²SCAN single point with electric field gradients (9 atoms, 1,088 k-points): 19 s on 4 vCPUs (AMD EPYC).", "Together these used 5.3 vCPU-minutes."]}}